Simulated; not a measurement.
{"formula": "V12Co3Ni", "space_group": "Pmmm", "property": "relaxed structure and formation energy", "method": {"name": "r²SCAN", "program": "dft", "known_error": "On alloys and other crystals with few anions or none in our tests, it missed measured formation enthalpies by 0.05 eV per atom and volumes by 1.5% on average. Its competing phases and elements may have used any of our builds. Put on one zero, their energies agreed within 0.13 meV per atom in nine of ten, but about one magnetic run in fifty ended in another state."}, "notes": ["A learned potential took the relaxation's first steps, and DFT finished it. No distortion of lower symmetry was looked for, except any that an order of spins or orbitals brings, so the crystal may be unstable against one.", "The hull is built from a list of measured and predicted phases of these elements, in the same method. Most of those were relaxed by a learned potential and then loosely by DFT, which in a few left the potential's cell as it was.", "In our tests the cohesive energies of 22 transition metals missed by 0.4 eV per atom on average, and a compound carries its elements' errors in proportion.", "The states at the Fermi level are averaged over about 0.1 eV.", "A label such as V1 counts that element's sites, in the structure's order.", "The formation energy is relative to bcc V, ferromagnetic fcc Co (lower in r²SCAN than its usual form) and ferromagnetic fcc Ni.", "Our list of phases has no other structure of this formula, so none was compared.", "r²SCAN puts the magnetic metals Cr, Fe and Co too low in energy beside many of their compounds, so one that has been made can seem unstable, most of all where that element is among its competing phases. In our tests, the formation energies of CoSb, Co₂P, Zr₂Co, HfCo₂, FeGe, FeSi and Cr₃Si lay about 0.1 to 0.2 eV per atom above measured ones, but those of Pt's alloys with Cr or Fe (CrPt₃, FePt, FePt₃ and Fe₃Pt) lay about as far below."], "structure": {"cell": {"a": 4.62, "b": 4.621, "c": 9.238}, "sites": [["V", "2m", 0, 0.2502, 0], ["V", "2n", 0, 0.2487, 0.5], ["V", "2s", 0.5, 0, 0.1248], ["V", "2s", 0.5, 0, 0.3744], ["V", "4x", 0.2496, 0.5, 0.2484], ["Co", "1f", 0.5, 0.5, 0], ["Co", "2q", 0, 0, 0.2505], ["Ni", "1h", 0.5, 0.5, 0.5]], "relaxed_in": "r²SCAN", "before_relaxation": {"source": "a guess, made by putting other elements into another crystal's structure, and relaxing or resizing it with learned potentials", "space_group": "Pmmm", "cell": {"a": 4.624, "b": 4.624, "c": 9.252}, "sites": [["V", "2m", 0, 0.2503, 0], ["V", "2n", 0, 0.2489, 0.5], ["V", "2s", 0.5, 0, 0.125], ["V", "2s", 0.5, 0, 0.3746], ["V", "4x", 0.2496, 0.5, 0.249], ["Co", "1f", 0.5, 0.5, 0], ["Co", "2q", 0, 0, 0.2495], ["Ni", "1h", 0.5, 0.5, 0.5]]}}, "values": {"formation_energy_eV_per_atom": -0.161, "energy_above_hull_meV_per_atom": 2, "cohesive_energy_eV_per_atom": 4.84, "band_gap_eV": 0.0, "states_at_fermi_level_per_eV_per_atom": 0.72, "unenhanced_sommerfeld_coefficient_mJ_per_K2_per_mol_of_atoms": 1.7, "density_g_per_cm3": 7.13, "volume_Å3_per_atom": 12.33, "magnetic_order": "none", "dimensions_of_bonding": 3, "is_polar": false, "nearest_neighbours_Å": {"V–V": 2.3, "V–Co": 2.57, "V–Ni": 2.59}, "neighbours": {"V1 and V3": "10 V (2 at 2.31 and 8 at 2.82 to 2.83 Å) and 4 Co at 2.58 to 2.59 Å", "V2 and V4": "10 V (2 at 2.30 to 2.32 and 8 at 2.83 to 2.84 Å), 2 Co at 2.58 Å and 2 Ni at 2.59 Å", "V5": "10 V (2 at 2.31 and 8 at 2.82 to 2.84 Å), 3 Co (1 at 2.57 and 2 at 2.58 Å) and 1 Ni at 2.60 Å", "Co1 and Co2": "12 V at 2.57 to 2.59 Å [icosahedron]", "Ni": "12 V (8 at 2.59 and 4 at 2.60 Å) [icosahedron]"}, "shortest_distances_of_other_pairs_Å": {"Co–Ni": 4.0}, "lowest_mixture_of_other_formulas": [{"formula": "V3Co", "space_group": "Pm-3n", "share_of_atoms": 0.75, "formation_energy_eV_per_atom": -0.16, "structure_is_from": "the Materials Project"}, {"formula": "V3Ni", "space_group": "Pm-3n", "share_of_atoms": 0.25, "formation_energy_eV_per_atom": -0.17, "structure_is_from": "the Materials Project"}], "energy_above_that_mixture_meV_per_atom": 2}, "notes_on_the_results": {"notes": ["The relaxed crystal is itself among the listed phases, one built by analogy with a form of V₁₂NiAl₃.", "No lower state came from starting with parallel or opposed spins."]}, "run_times": {"relaxation_and_ground_state": ["The learned potential PET-OMat, first guess at the structure, which DFT may not use (16 atoms): 11 s on 4 vCPUs (AMD EPYC).", "r²SCAN single point, 4 runs (16 atoms): from 16 s (216 k-points, light settings) to 49 s (48 k-points, spin-polarised) on 4 vCPUs, summing to 1.8 min.", "r²SCAN single point, 19 runs: from 9 s (16 atoms, 448 k-points) to 2.3 min (32 atoms, 108 k-points, spin-polarised, light settings) on 16 vCPUs, summing to 12 min.", "r²SCAN relaxation (16 atoms, 180 k-points, 5 steps): 21 s on 16 vCPUs (Intel Xeon).", "r²SCAN single point with band energies (16 atoms, 216 k-points, bands at 203 k-points): 59 s on 16 vCPUs (Intel Xeon).", "Together these used 3.7 vCPU-hours."]}}